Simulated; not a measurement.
{"formula": "CaYGaO4", "space_group": "Pnma", "property": "electric field gradients and quadrupole couplings", "method": {"name": "r²SCAN", "program": "dft", "known_error": "In our tests on 74 crystals, 83 quadrupole couplings of various elements lay typically 10% from the measured ones, and within 25% four times in five, though small ones can be far off."}, "notes": ["The gradients are for atoms at rest. Vzz is the tensor's principal value of largest size. A coupling is the size of eQVzz/h, for the isotope's tabulated quadrupole moment Q (Stone, IAEA, INDC(NDS)-0833, 2021). A site's number counts its element's sites in the structure's order.", "The remaining notes are on the crystal's structure and ground state.", "The gap in r²SCAN is typically 20 to 30% too narrow, by our tests."], "values": {"sites": {"Ca": {"Vzz_1e21_V_per_m2": 3.82, "asymmetry": 0.2, "isotope": "43Ca", "quadrupole_coupling_size_MHz": 3.77, "highest_NQR_line_MHz": 0.805}, "Y": {"Vzz_1e21_V_per_m2": 6.69, "asymmetry": 0.56}, "Ga": {"Vzz_1e21_V_per_m2": -5.89, "asymmetry": 0.17, "Vzz_axis": "along c (towards a neighbouring O)", "isotope": "69Ga", "quadrupole_coupling_size_MHz": 24.4, "highest_NQR_line_MHz": 12.2}, "O1": {"Vzz_1e21_V_per_m2": 6.0, "asymmetry": 0.02, "isotope": "17O", "quadrupole_coupling_size_MHz": 3.72, "highest_NQR_line_MHz": 1.11}, "O2": {"Vzz_1e21_V_per_m2": 6.72, "asymmetry": 0.24, "isotope": "17O", "quadrupole_coupling_size_MHz": 4.16, "highest_NQR_line_MHz": 1.23}, "O3": {"Vzz_1e21_V_per_m2": 5.15, "asymmetry": 0.14, "isotope": "17O", "quadrupole_coupling_size_MHz": 3.18, "highest_NQR_line_MHz": 0.952}}}, "structure": {"cell": {"a": 11.355, "b": 6.56, "c": 5.284}, "sites": [["Ca", "4a", 0, 0, 0], ["Y", "4c", 0.2221, 0.25, 0.497], ["Ga", "4c", 0.4032, 0.25, 0.941], ["O", "4c", 0.0525, 0.25, 0.7068], ["O", "4c", 0.3994, 0.25, 0.2826], ["O", "8d", 0.1699, 0.5323, 0.2713]], "relaxed_in": "r²SCAN", "starting_structure": "a calculated one from the Materials Cloud three-dimensional crystals database, as copied in the data set Massive Atomic Diversity"}, "ground_state": {"method": "r²SCAN", "program": "dft", "energy_above_hull_meV_per_atom": 0, "magnetic_order": "none"}, "notes_on_the_results": {"notes": ["By Löwdin's projections, Ga's p orbital along the axis of Vzz holds 0.48 electrons, and the two across it 0.44 each on average. These counts move charge from anions to cations, so they compare only between sites with like neighbours, and to about 0.03 electron. In our tests an imbalance of under 0.2 electron followed the gradient poorly."]}, "run_times": {"this_property": ["r²SCAN single point with electric field gradients (28 atoms, 108 k-points): 10 s on 16 vCPUs (AMD EPYC).", "r²SCAN single point (28 atoms, 108 k-points): 13 s on 16 vCPUs (AMD EPYC).", "Together these used 6.1 vCPU-minutes."]}}